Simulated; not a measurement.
{"formula": "RuIrZnGa", "space_group": "F-43m", "property": "optical response and colour of a metal", "method": {"name": "r²SCAN", "program": "dft", "known_error": "In our tests on 21 metals, its reflectance near 633 nm missed the measured one by 4 percentage points in the median, but by 19 to 28 in copper, TiN and AuAl₂, and in an earlier test by 38 in VN."}, "notes": ["The spectrum is that of independent particles, without local fields or spin–orbit coupling. The free electrons' damping isn't calculated, but taken as 0.1 eV. The transitions between bands are smeared by 0.1 eV, and their lifetimes, which would smooth peaks and dips, are left out.", "A reflectance is a flat surface's at normal incidence, and the colour is that of its mirror reflection in daylight. They and ε are means over polarisations. The film is free-standing and has that mean ε, and the sunlight is AM1.5G. The sphere is far smaller than the wavelength, and a value for a range is a mean over photon energy. The dip is the lowest clear local minimum from 390 to 750 nm, and its place is only rough.", "These are the figures of the magnetic order that is given, and can change much with that order. The plasma energy and colour can be far off if the moments are false.", "The lowest plasmon is taken as the first energy at which ε₁ rises through zero with an ε₂ under 2, or under 5 if that zero is sharp. The strongest peak of energy loss can lie far higher. Over 8 eV ε₁ often grazes zero, so the plasmon can be many eV wide, and another zero could have counted. Its energy hasn't been tested against measurement."], "caution": "The crystal's structure or ground state is in some doubt; see the notes after the results.", "values": {"unscreened_plasma_energy_of_free_electrons_eV": 6.96, "lowest_plasmon_eV": 19.81, "interband_onset_eV": null, "reflectance_percent": {"450 nm": 41, "550 nm": 36, "633 nm": 39, "650 nm": 45}, "permittivity_at_633_nm": {"ε1": -1.2, "ε2": 5.9}, "dip_in_reflectance": {"wavelength_nm": 600, "reflectance_percent": 32}, "interband_ε2": {"0.5 eV": 38, "0.75 eV": 21, "1 eV": 7.6, "1.25 eV": 4.4, "1.5 eV": 4.8, "2 eV": 5.5, "3 eV": 11, "5 eV": 5.7}, "plasmonic_quality_−ε1/ε2_at_633_nm": 0.2, "colour_CIELAB": {"L*": 67, "a*": 0, "b*": -6, "C*": 6}, "sunlight_absorbed_by_an_opaque_piece_percent": 35, "daylight_through_a_10_nm_film_percent": 44, "absorption_of_a_small_sphere_in_water_um2_per_um3": {"400 to 700 nm": 22, "700 to 1350 nm": 6.2}, "mean_interband_ε2_from_800_to_2500_nm": 13}, "structure": {"cell": {"a": 6.002}, "sites": [["Ru", "4a", 0, 0, 0], ["Ir", "4b", 0.5, 0.5, 0.5], ["Zn", "4c", 0.25, 0.25, 0.25], ["Ga", "4d", 0.75, 0.75, 0.75]], "relaxed_in": "r²SCAN", "starting_structure": "a calculated one from the Alexandria database"}, "ground_state": {"method": "r²SCAN", "program": "dft", "energy_above_hull_meV_per_atom": 73, "magnetic_order": "ferromagnetic", "kind_of_order_is_decided_in_this_method": false}, "notes_on_the_results": {"notes": ["The mean ε₁ first rises through zero at 2.01 eV, but with an ε₂ of 6.2 that is too damped to count as a plasmon. The lowest zero that is sharp, or has little loss, is the plasmon at 19.81 eV.", "Up to 8 eV, the mean ε₂ of the transitions between bands has a local peak of 13 at 3.6 eV. It is already over 1 at 0.3 eV, the lowest energy that is looked at, so no onset is given. A clear window, in which it stays under 1 just above the plasmon, is looked for only where the plasmon lies under 5 eV.", "Between 0.5 and 5 eV, a small sphere of it in water absorbs with its most prominent peak at 1.87 eV, where its cross-section for each volume is 35 μm² per μm³ and ε is −3.3 + 5.7i. By 5 eV that cross-section has risen further, to 77. The sphere's plasmon needs ε₁ near −3.5 and a small ε₂.", "The remaining notes are on the crystal's structure and ground state.", "The magnetic order is undecided, since the lowest states are too close to rank with confidence. DFT often gives a metal weak moments that the real one lacks, so this one's may not be real.", "The moments vanish in a run with spin–orbit coupling, so the magnetic order that is given may exist only without it."]}, "run_times": {"this_property": ["r²SCAN single point with independent-particle optics (4 atoms, 16×16×16 k-mesh, 58 bands, k·p interpolation between the k-points, spin-polarised): 1.7 min on 4 vCPUs (AMD EPYC)."]}}